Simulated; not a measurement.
{"formula": "SrAu2", "space_group": "Imma", "property": "electric field gradients and quadrupole couplings", "method": {"name": "r²SCAN", "program": "dft", "known_error": "These runs use's own PAW data, which differ from the ground state's."}, "notes": ["The gradients are for atoms at rest. Vzz is the tensor's principal value of largest size. A coupling is the size of eQVzz/h, for the isotope's tabulated quadrupole moment Q (Stone, IAEA, INDC(NDS)-0833, 2021).", "Spin–orbit coupling is left out, which can move the gradients at and beside Au. In our tests it moved some heavy elements' by next to nothing, and Bi's in Bi₂Se₃ by over half."], "caution": "Some of these results are doubtful; see the notes after them.", "values": {"sites": {"Sr": {"Vzz_1e21_V_per_m2": -0.65, "asymmetry": 0.66, "isotope": "87Sr", "quadrupole_coupling_size_MHz": 4.77, "highest_NQR_line_MHz": 0.766}, "Au": {"Vzz_1e21_V_per_m2": 20.3, "asymmetry": 0.14, "Vzz_axis": "at 83° to its shortest bond (to Au)", "isotope": "197Au", "quadrupole_coupling_size_MHz": 269, "highest_NQR_line_MHz": 135}}}, "structure": {"cell": {"a": 4.76, "b": 7.555, "c": 8.248}, "sites": [["Sr", "4e", 0, 0.25, 0.0363], ["Au", "8h", 0, 0.0416, 0.6638]], "relaxed_in": "r²SCAN", "starting_structure": "a measured one from the Crystallography Open Database"}, "ground_state": {"method": "r²SCAN", "program": "dft", "energy_above_hull_meV_per_atom": 0, "magnetic_order": "none"}, "notes_on_the_results": {"notes": ["Among the atoms of Au, Vzz lies along 2 different directions.", "By Löwdin's projections in the DFT code, Au's d orbitals hold 9.74 electrons, and dxy + dx²−y² − (dxz + dyz)/2 − dz² is −0.01, with z along the axis of Vzz. These counts move charge from anions to cations, so they compare only between sites with like neighbours, and to about 0.03 electron. A positive imbalance makes Vzz more positive, but uneven p orbitals, which aren't counted, often outweigh it.", "The gradient at Au is less sure than the known error says. Those of linear gold(I) were 11 to 38% too small, and those of square-planar gold(III) up to 1.9 mm/s off, most of all where the measured one is near zero.", "At Sr, a coarser mesh of k-points may change the gradient by up to a quarter, or by 0.04 × 10²¹ V/m² where it is small."]}, "run_times": {"this_property": ["r²SCAN single point with electric field gradients (6 atoms, 2,916 k-points): 1.9 min on 4 vCPUs (Intel Xeon).", "r²SCAN single point with electric field gradients on a coarser k-mesh as a check (6 atoms, 1,296 k-points): 26 s on 4 vCPUs (Intel Xeon).", "r²SCAN single point (6 atoms, 576 k-points): 22 s on 4 vCPUs (Intel Xeon).", "Together these used 11 vCPU-minutes."]}}